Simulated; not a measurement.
{"formula": "La4NiAu3", "space_group": "Pmm2", "property": "orbital make-up of the electronic states", "method": {"name": "r²SCAN, with Löwdin's projections of the states", "program": "our DFT code", "known_error": "In our tests on 61 crystals, our DFT code and VASP agreed within 0.05 eV on a centre and 1 point on a share nine times in ten, but another choice of orbitals often changes a share by 10 to 60% of itself, and typically moves a centre by 0.1 eV, or by 0.3 for an early metal's d and 0.7 for a metal's p."}, "notes": ["Our DFT code projects the states on free atoms' orbitals, made orthogonal by Löwdin's method, and our own script averages over energy, so counts and shares are approximate.", "A shell's centre is the mean energy of the middle 80% of its filled states, over all its element's atoms, and its marks are the means around their 10% and 90% points. Its count includes its share of the bonds, so a formally empty shell has one too.", "Energies are from the Fermi level, and states are counted down to −12 eV, or −17 for La 5d. A shell may have gaps between its marks, so its centre is a mean and needn't be a level. Weight in a distant band can pull a mark far out, and the centre too.", "Densities of states are of both spins, and are converged to about 5%, except beside narrow peaks and in dips. Those at the Fermi level are averaged over about 0.1 eV, so beside a steep edge they take in its tail.", "The rest of the states lies in shells that aren't named, such as most elements' outer s, or in no orbital, as between the atoms. Most metals' empty p shells aren't projected on, so their neighbours' counts and shares take in part of that weight.", "The d shell of La is wide enough to take in part of the neighbours' states, so its weight in the filled states and at the Fermi level can be too high.", "The f shell of La is empty in the free atom, so its count is mixed in from other states, and its weight in the filled states and at the Fermi level depends much on the projection.", "These states are calculated without spin–orbit coupling, which would split Au 5d."], "values": {"filled_shells": {"La 5d": {"electrons_per_atom": 2.2, "centre_eV": -2.06, "lower_mark_eV": -5.4, "upper_mark_eV": -0.2}, "La 4f": {"electrons_per_atom": 0.2, "centre_eV": -1.96, "lower_mark_eV": -5.2, "upper_mark_eV": -0.2}, "Ni 3d": {"electrons_per_atom": 8.9, "centre_eV": -1.64, "lower_mark_eV": -1.9, "upper_mark_eV": -1.2}, "Au 5d": {"electrons_per_atom": 9.5, "centre_eV": -5.07, "lower_mark_eV": -5.6, "upper_mark_eV": -4.3}}, "states_at_the_fermi_level_per_eV_per_atom": 0.82, "mean_states_per_eV_per_atom_in_ranges_from_the_fermi_level": {"−1.5 to 0 eV": 0.72, "−0.3 to 0 eV": 0.86, "0 to 0.3 eV": 0.67, "0 to 1.5 eV": 1.18}, "shares_at_the_fermi_level_percent": {"La 5d": 64, "La 4f": 7, "Ni 3d": 4, "Au 5d": 2, "the rest": 23}, "states_at_the_fermi_level_per_eV_per_atom_of_its_element": {"La 5d": 1.06, "La 4f": 0.11, "Ni 3d": 0.28, "Au 5d": 0.054}}, "structure": {"cell": {"a": 3.982, "b": 4.746, "c": 11.272}, "sites": [["La", "1a", 0, 0, 0], ["La", "1b", 0, 0.5, 0.2868], ["La", "1c", 0.5, 0, 0.5285], ["La", "1d", 0.5, 0.5, 0.7843], ["Ni", "1a", 0, 0, 0.7338], ["Au", "1b", 0, 0.5, 0.5702], ["Au", "1c", 0.5, 0, 0.2365], ["Au", "1d", 0.5, 0.5, 0.0625]], "relaxed_in": "r²SCAN", "starting_structure": "a calculated one from the Alexandria database"}, "ground_state": {"method": "r²SCAN", "program": "our DFT code", "energy_above_hull_meV_per_atom": 20, "magnetic_order": "none"}, "notes_on_the_results": {"notes": ["Within 1.5 eV of the Fermi level the density of states, per eV and atom and averaged over about 0.1 eV, is highest (1.98) at the lower end of that range. Within 1.5 eV of the Fermi level it is lowest (0.36) at −1.15 eV."]}, "run_times": {"this_property": ["Our DFT code, r²SCAN single point with density of states (8 atoms, 288 k-points, 1,428-point k-mesh for the density of states): 63 s on 16 vCPUs (AMD EPYC)."]}}